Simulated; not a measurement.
{"formula": "CuWO3F2", "space_group": "P2_1/m", "property": "surface energy and band edges", "of": {"face": "(1 0 -1)", "termination": "2 F, with W at 0.67 Å beneath it as cut"}, "method": {"name": "r²SCAN on a slab, with HSE06 for the band edges that are marked so", "program": "dft", "known_error": "Magnets with a gap are untested, and on ten faces of other crystals ionisation energies were on average 0.8 eV too low in r²SCAN and 0.4 eV off in HSE06, and up to 1.7 and 1.1 too low."}, "notes": ["The slab was started in the crystal's magnetic order, and no other was tried at the face.", "The band edges are the crystal's own, and leave out the face's states in the gap.", "The moments are sizes, for each element's outermost atoms, however deep those lie. Each is within a sphere whose radius is about 0.4 of its atom's shortest bond, so a change in that bond at the face changes the value by that alone.", "The cut isn't flat, but goes round some atoms.", "The cut breaks 7.6 Cu–F (1.95 Å) and 3.8 W–O (1.90 Å) bonds per nm², for the two new faces together.", "The slab's atoms weren't shaken in DFT, so any distortion that orders the orbitals at the face may have been missed. In our tests with a U on six faces whose ions have a choice of orbitals, shaking lowered two surface energies, by 12 and 23%.", "The slab is bare and stoichiometric. A learned potential (PET-OMat) chose its cut and starting positions, from which r²SCAN relaxed it, with its middle held. A reconstruction may have been missed.", "The values leave out spin–orbit coupling.", "The remaining notes are on the crystal's structure and ground state.", "r²SCAN can choose the wrong magnetic order, or give one to a crystal that really has none."], "caution": "Some of these results are doubtful; see the notes after them.", "structure": {"cell": {"a": 3.689, "b": 9.606, "c": 5.218, "beta": 106.07}, "sites": [["Cu", "2a", 0, 0, 0], ["W", "2e", 0.2139, 0.25, 0.5307], ["O", "2e", 0.7445, 0.25, 0.6149], ["O", "4f", 0.1244, 0.1094, 0.3082], ["F", "4f", 0.3418, 0.1104, 0.8561]], "relaxed_in": "r²SCAN", "starting_structure": "a calculated one from the Materials Project", "slab": {"atoms": 168, "thickness_A": 20.2, "surface_cell": {"a": 9.61, "b": 10.99, "gamma": 90.0}}}, "values": {"surface_energy_J_per_m2": 0.62, "ionisation_energy_eV": 7.8, "electron_affinity_eV": 5.89, "ionisation_energy_hse06_eV": 9.02, "electron_affinity_hse06_eV": 4.59, "gap_at_face_eV": 1.13, "filled_surface_states_above_valence_top_eV": 0.15, "empty_surface_states_below_conduction_bottom_eV": 0.63, "tensile_surface_stress_averaged_over_directions_N_per_m": 0.8, "outer_atoms_move_out_from_slab_middle_A": {"F": {"least": -0.07, "greatest": 1.05}}, "moment_within_spheres_of_topmost_atoms_μB": {"Cu": 0.71}, "their_moment_within_spheres_in_the_crystal_μB": {"Cu": 0.74}}, "ground_state": {"method": "r²SCAN", "program": "dft", "energy_above_hull_meV_per_atom": 0, "magnetic_order": "antiferromagnetic"}, "notes_on_the_results": {"notes": ["Relaxing forms new Cu–O bonds of 1.96 Å.", "It moves F atoms by up to 1.8 Å, so the values are of a face that has rearranged, and may no longer end as it was cut.", "The remaining notes are on the crystal's structure and ground state.", "Without a U, the gap in r²SCAN of a compound with moments on an open d shell can be several times too narrow."]}, "run_times": {"this_property": ["The learned potential PET-OMat, first guess at the structure, which DFT may not use (28 atoms): 12 s on 4 vCPUs (AMD EPYC).", "The learned potential PET-OMat, screening and relaxations of candidate slabs, 4 runs: from 69 s (at most 96 atoms, 1 face) to 20 min (at most 200 atoms, 8 faces) on 16 vCPUs, summing to 30 min.", "r²SCAN relaxation in a fixed cell, 8 runs (spin-polarised, cell with vacuum): from 1.8 min (56 atoms, 10 k-points, 7 steps) to 7.0 min (168 atoms, 4 k-points, 8 steps) on 16 vCPUs (AMD EPYC), summing to 27 min.", "r²SCAN single point, 16 runs (spin-polarised): from 12 s (28 atoms, 48 k-points) to 3.4 min (84 atoms, 24 k-points, cell with vacuum) on 16 vCPUs (AMD EPYC), summing to 21 min.", "r²SCAN single point with band energies, 5 runs (spin-polarised): from 9 s (28 atoms, 24 k-points, bands at 1 k-point) to 6.9 min (168 atoms, 6 k-points, bands at 14 k-points, cell with vacuum) on 16 vCPUs (AMD EPYC), summing to 21 min.", "HSE06 single point with band energies (28 atoms, 24 k-points, bands at 2 k-points, spin-polarised): 75 s on 16 vCPUs (AMD EPYC).", "HSE06 single point (112 atoms, 4 k-points, spin-polarised, cell with vacuum): 2.3 h on 32 vCPUs (AMD EPYC).", "HSE06 single point (56 atoms, 8 k-points, spin-polarised, cell with vacuum): 79 min on 16 vCPUs (AMD EPYC).", "HSE06 single point, unfinished, 2 runs (56 atoms, spin-polarised, cell with vacuum): 5.0 h (8 k-points) and 5.0 h (10 k-points) on 16 vCPUs (AMD EPYC).", "Together these used 282 vCPU-hours.", "These runs were for 4 cuts of its faces together."]}}